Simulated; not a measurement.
{"formula": "K3OI", "space_group": "Pm-3m", "property": "point defect", "of": {"defect": "N on O's site"}, "method": {"name": "r²SCAN+rVV10 supercell at one k-point, searched from several starting structures in PBEsol, corrected for its size, and set against HSE06's band edges", "program": "VASP 6.6.1, with our DFT code for the band edges and the permittivity, and pydefect 0.10.1 for the correction", "known_error": "Twenty-four acceptors' levels were 0.26 eV from measured ones on average, and mostly too deep; formation energies were 0.5 eV off for Schottky and Frenkel pairs, nearly all in halides, and a like calculation of neutral oxygen vacancies was 0.8 eV off."}, "notes": ["Charges from +1 to −1 were calculated, in a supercell of 50 atoms whose images lie 11.7 Å apart. There, at one mean-value k-point, away from Γ, VASP relaxed nine defect structures with PBEsol, and then, with r²SCAN+rVV10, the best at each charge that the defect held. A relaxation stops, often at its first step in the second functional, once it is predicted to gain under 4 meV more in the first or 8 meV in the second, and that gain is counted. One that runs out of steps may have up to 50 meV left. The size correction (after Kumagai and Oba) uses a static permittivity of 7.8.", "I₂, N₂ and O₂ are taken as no richer than at 1000 K and 1 bar, and all else is at 0 K.", "Each charge's spin was chosen at a k-point that splits degenerate levels, and in PBEsol unless another came close there, so a higher one may be the true one. Only the nearest neighbours are listed, so longer bonds may be left out.", "The remaining notes are on the crystal's structure and ground state.", "The gap in r²SCAN+rVV10 is typically 20 to 30% too narrow, by our tests."], "caution": "Some of these results are doubtful; see the notes after them.", "values": {"host_band_gap_eV": 2.37, "stable_charges": [1, 0], "transition_levels": [{"charges": "+1/0", "above_valence_band_eV": 0.76, "below_conduction_band_eV": 1.61}], "formation_energy_with_fermi_level_at_valence_band_top_eV": {"+1": 1.78, "0": 2.54, "-1": 5.17}, "formation_energy_with_fermi_level_in_mid_gap_eV": 2.54, "growth_for_these_energies": {"favours_the_defect": "most", "chemical_potentials_from_elements_at_0_K_eV": {"N": -1.03, "O": -3.72}, "in_equilibrium_with": ["elemental K", "N₂ gas at 1000 K and 1 bar", "solid K₁₀O₃I₄ from Alexandria"]}, "unpaired_electrons": {"+1": 2, "0": 1}}, "structure": {"cell": {"a": 5.25}, "sites": [["K", "3c", 0, 0.5, 0.5], ["O", "1b", 0.5, 0.5, 0.5], ["I", "1a", 0, 0, 0]], "relaxed_in": "r²SCAN+rVV10", "starting_structure": "a measured one from the Crystallography Open Database"}, "ground_state": {"method": "r²SCAN+rVV10", "program": "our DFT code", "energy_above_hull_meV_per_atom": 0, "magnetic_order": "none"}, "notes_on_the_results": {"notes": ["Aligned by the mean electrostatic potential, HSE06's valence-band top lies 0.67 eV below r²SCAN+rVV10's, and its conduction-band bottom 0.18 eV above r²SCAN+rVV10's, whose gap is 1.51 eV with the supercell's settings. These values leave out spin–orbit coupling, which hardly changes the ground state's gap. Unless it is said below, a deep level stays put while those edges move, so its depth changes by that edge's shift.", "No negative state was found to be stable in the gap (though the crossing (0/−1) lies only 0.26 eV inside the conduction band).", "At a charge of 0, with one unpaired electron and 73% of the atoms' spin on one N, it has 6 K at 2.60 to 2.74 Å, where O had 6 K at 2.62 Å. At a charge of +1, with two unpaired electrons and 74% of the atoms' spin on one N, it has 6 K at 2.73 to 2.78 Å, where O had 6 K at 2.62 Å.", "At a charge of +1 at least one starting structure didn't settle, or rearranged the whole cell, and is left out.", "The remaining notes are on the crystal's structure and ground state.", "Learned potentials relaxed some other structures of this formula and put them higher, and DFT didn't calculate them, so one may still be lower."]}, "run_times": {"this_property": ["Our DFT code, r²SCAN single point, 2 runs (5 atoms): 5 s (54 k-points) and 5 s (256 k-points) on 4 vCPUs (AMD EPYC).", "Our DFT code, r²SCAN single point with band energies, 2 runs (5 atoms, 54 k-points): 5 s (bands at 2 k-points) and 7 s (bands at 36 k-points) on 4 vCPUs (AMD EPYC).", "Our DFT code, HSE06 single point (5 atoms, 54 k-points): 9 s on 16 vCPUs (AMD EPYC).", "Our DFT code, r²SCAN single point with band energies (5 atoms, 128 k-points, bands at 4 k-points): 6 s on 4 vCPUs (AMD EPYC).", "Our DFT code, r²SCAN DFPT Γ-point phonons, permittivity and Born charges with their ground state (5 atoms, 5×5×5 k-mesh, further k-points of its own for the field's response): 32 s on 4 vCPUs (AMD EPYC).", "pydefect, finite-size charge corrections, 9 runs: 2 to 3 s each on 4 vCPUs (AMD EPYC), summing to 23 s.", "Its runs, timed or not, include those on the perfect crystal, and any on an element, but not those behind its hull of competing phases."]}}